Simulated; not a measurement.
{"material": "Pnma Co₂Si(001) on Pm-3m LaSn₃(100)", "family": "joints between two conductors", "design": {"substrate": "LaSn3", "film": "Co2Si", "fit": 1}, "method": "One abrupt interface between two stoichiometric slabs in vacuum, at 0 K, with the film strained to the substrate. Indices are on the axes of each space group's standard setting. Each crystal was relaxed beforehand in r²SCAN+rVV10 in VASP. The learned potential PET-MAD ranked its faces and endings, and with D3 chose the arrangement, and but for magnetic metals and some other magnets set the film's thinning and inner displacements and each slab's far face, which DFT holds as they are. r²SCAN+rVV10 in our DFT code (PAW, 480 eV, dipole correction) relaxed up to 6 Å on each side of the interface, and the same atoms of each slab alone, for up to three pairs of endings. The values are those of the pair with the highest work of separation less the cost of its two cuts, which is the potential's less what the bare slabs gain in DFT.", "check_against_measurements": {"summary": "The works were compared with published values for 30 pairs. The 6 pairs of solid elements, whose values rest on estimated surface energies, were 0.27 J/m² off (root mean square), but the 24 of a metal on a carbide, nitride or boride, mostly measured as liquid drops and then raised by 28% (the median by which the solid metals' calculated surface energies exceed their liquids' measured surface tensions), were 1.3 J/m² too high on average, and their differences hardly beat predicting none (1.15 against 1.26 J/m²). The work functions of 41 faces, nearly all of elements, were 0.31 eV off, and 0.11 eV too low on average. Works between other compounds, and the distance, are unchecked. About a fifth of the library was added after this comparison: most of its magnets, ordered alloys and semimetals, every crystal of over 24 atoms, and those with Pr, Nd or a noble gas.", "properties": {"work of separation": {"bar": "missed, with an error in a change of 1.18 J/m², against a bar of 0.45 and 1.44 for predicting no change", "least_change_taken_as_resolved": "1.45 J/m²"}, "contact potential": {"bar": "missed, with an error in a change of 0.41 eV, against a bar of 0.30 and 0.82 for predicting no change", "least_change_taken_as_resolved": "0.45 eV"}}}, "warnings": ["Co₂Si is taken to have no magnetic order, and so has no spin here, whether or not r²SCAN would give it a moment.", "Nothing tests how far the two crystals would react in time, or whether this interface could be grown. Other faces, endings or oxygen contents can give very different values."], "substrate": {"formula": "LaSn3", "space_group": "Pm-3m", "lattice_lengths_A": [4.781, 4.781, 4.781], "face": "(100)", "cells_in_the_ending": 1, "outer_planes_before_relaxing": "Sn₂, LaSn at 2.4 Å", "on_the_relaxed_bare_face": "each element's outermost atom lies at a depth of 0.0 Å for Sn and 2.6 Å for La", "bare_work_function_eV": 4.54}, "film": {"formula": "Co2Si", "space_group": "Pnma", "lattice_lengths_A": [4.798, 3.659, 6.982], "face": "(001)", "cells_in_the_ending": 1, "outer_planes_before_relaxing": "CoSi, Co at 1.1 Å, Co at 1.5 Å, CoSi at 2.4 Å", "on_the_relaxed_bare_face": "each element's outermost atom lies at a depth of 0.0 Å for Co and 0.2 Å for Si", "note": "The lattice lengths are the unstrained crystal's, and the bare levels the strained film's.", "bare_work_function_eV": 4.73}, "fit": "4 cells of Co₂Si(001) on 3 of LaSn₃(100), with [100] along [010], in 68.6 Å² and 132 atoms; the film is strained by −0.3% and −2.0% in the plane and +1.2% along its normal", "values": {"work_of_separation_J_per_m2": 2.58, "shortest_distance_across_A": 2.48, "contact_potential_eV": 0.19}, "standard_errors": {}, "definitions": {"work_of_separation_J_per_m2": "The energy to part the interface into two relaxed slabs, with the film still strained.", "shortest_distance_across_A": "The shortest distance between an atom of the substrate and one of the film.", "contact_potential_eV": "The film's work function less the substrate's, on the bare faces that join."}, "search": ["the learned potential PET-MAD, with D3's dispersion, relaxed 32 placings of 2 pairs of endings, and has a work of separation of 2.66 J/m² for this one", "LaSn₃ ends, before relaxing and in one cell of its face, in Sn₂, LaSn at 2.4 Å", "Co₂Si ends, before relaxing and in one cell of its face, in CoSi, Co at 1.1 Å, Co at 1.5 Å, CoSi at 2.4 Å"], "other_endings": ["in the same DFT with LaSn₃ ending in LaSn, Sn₂ at 2.4 Å, which ranks 0.11 J/m² behind: contact potential +1.36 eV and work of separation 2.44 J/m², with a bare work function of 3.37 eV for LaSn₃ and Co–Sn nearest across (its joined cell's furthest atom, of Sn, moved 0.64 Å)"], "bonding": "shortest distance across 2.48 Å (Co–Sn, the film's atom first); contacts within 1.17 times their covalent radii and 0.7 Å of both atoms' shortest: Co–Sn 19.0 per nm² at 2.48–2.73 Å, Si–Sn 2.9 per nm² at 2.72 Å", "structure": {"cell_A": [[4.781, 0.0, 0.0], [0.0, 14.343, 0.0], [0.0, 0.0, 40.32]], "symbols": "La Sn Sn Sn La Sn Sn Sn La Sn Sn Sn La Sn Sn Sn La Sn Sn Sn La Sn Sn Sn La Sn Sn Sn La Sn Sn Sn La Sn Sn Sn Co Si Co Co Si Co Co Si Co Co Si Co Co Si Co Co Si Co Co Si Co Co Si Co Co Si Co Co Si Co Co Si Co Co Si Co Co Si Co Co Si Co Co Si Co Co Si Co Co Si Co Co Si Co Co Si Co Co Si Co Co Si Co Co Si Co Co Si Co Co Si Co Co Si Co Co Si Co Co Si Co Co Si Co Co Si Co Co Si Co Co Si Co Co Si Co", "substrate_atoms": 36, "positions_from_the_learned_potential_A": [[4.77, 0.0, 6.86], [2.38, 2.39, 6.86], [0.0, 2.39, 9.12], [2.39, 0.0, 9.11], [0.0, 0.0, 11.45], [2.39, 2.39, 11.45], [0.0, 2.39, 13.84], [2.39, 0.0, 13.84], [0.02, 14.28, 16.37], [2.36, 2.37, 15.97], [0.29, 2.68, 18.34], [2.66, 0.93, 18.93], [4.77, 4.78, 6.86], [2.38, 7.17, 6.86], [0.0, 7.17, 9.12], [2.39, 4.79, 9.11], [0.0, 4.78, 11.45], [2.39, 7.17, 11.45], [0.0, 7.17, 13.84], [2.39, 4.78, 13.84], [4.67, 4.79, 16.01], [2.36, 7.2, 15.97], [0.3, 6.89, 18.34], [2.61, 4.79, 18.91], [4.77, 9.56, 6.86], [2.38, 11.95, 6.86], [0.0, 11.96, 9.12], [2.39, 9.57, 9.11], [0.0, 9.56, 11.45], [2.39, 11.95, 11.45], [0.0, 11.95, 13.84], [2.39, 9.56, 13.84], [0.02, 9.65, 16.38], [2.43, 11.96, 16.1], [0.94, 11.96, 18.95], [2.66, 8.65, 18.93], [4.6, 1.2, 33.46], [2.14, 1.2, 33.3], [3.39, 2.99, 32.51], [1.02, 3.0, 32.17], [4.69, 1.2, 31.25], [2.36, 1.2, 30.98], [3.99, 2.99, 30.13], [1.71, 2.99, 29.83], [0.6, 1.2, 29.01], [2.98, 1.2, 28.59], [4.12, 2.99, 27.82], [1.61, 2.99, 27.52], [4.75, 1.2, 26.61], [2.24, 1.2, 26.31], [3.38, 3.0, 25.53], [0.99, 3.0, 25.1], [4.65, 1.21, 24.29], [2.37, 1.22, 24.01], [4.0, 3.0, 23.14], [1.72, 3.0, 22.79], [0.58, 1.19, 21.98], [2.99, 1.19, 21.6], [4.21, 2.98, 20.92], [1.69, 2.93, 20.45], [4.6, 4.79, 33.46], [2.14, 4.79, 33.3], [3.39, 6.58, 32.51], [1.02, 6.58, 32.17], [4.69, 4.79, 31.25], [2.36, 4.79, 30.98], [3.99, 6.58, 30.13], [1.71, 6.58, 29.83], [0.6, 4.79, 29.01], [2.98, 4.79, 28.59], [4.12, 6.58, 27.82], [1.61, 6.58, 27.52], [4.75, 4.79, 26.61], [2.24, 4.79, 26.31], [3.38, 6.58, 25.53], [0.99, 6.58, 25.1], [4.66, 4.79, 24.29], [2.37, 4.79, 23.99], [4.0, 6.58, 23.14], [1.72, 6.58, 22.79], [0.6, 4.79, 21.94], [2.99, 4.79, 21.55], [4.21, 6.6, 20.91], [1.69, 6.65, 20.45], [4.6, 8.37, 33.46], [2.14, 8.37, 33.3], [3.39, 10.17, 32.51], [1.02, 10.17, 32.17], [4.69, 8.37, 31.25], [2.36, 8.37, 30.98], [3.99, 10.17, 30.13], [1.71, 10.17, 29.83], [0.6, 8.37, 29.01], [2.98, 8.37, 28.59], [4.12, 10.17, 27.82], [1.61, 10.16, 27.52], [4.75, 8.38, 26.61], [2.24, 8.37, 26.31], [3.37, 10.17, 25.53], [0.98, 10.17, 25.11], [4.65, 8.37, 24.3], [2.37, 8.36, 24.01], [3.99, 10.17, 23.15], [1.7, 10.17, 22.86], [0.58, 8.39, 21.98], [2.99, 8.4, 21.6], [4.19, 10.19, 20.87], [1.66, 10.21, 20.58], [4.6, 11.96, 33.46], [2.14, 11.96, 33.3], [3.39, 13.75, 32.51], [1.02, 13.75, 32.17], [4.69, 11.96, 31.25], [2.36, 11.96, 30.98], [3.99, 13.75, 30.13], [1.71, 13.75, 29.83], [0.6, 11.96, 29.01], [2.98, 11.96, 28.59], [4.12, 13.75, 27.82], [1.61, 13.75, 27.52], [4.75, 11.96, 26.61], [2.24, 11.96, 26.31], [3.37, 13.76, 25.53], [0.98, 13.76, 25.11], [4.65, 11.96, 24.3], [2.37, 11.96, 24.01], [3.99, 13.76, 23.15], [1.7, 13.76, 22.86], [0.56, 11.96, 21.99], [2.96, 11.96, 21.61], [4.19, 13.73, 20.88], [1.66, 13.72, 20.58]], "relaxed_positions_A": [[4.77, 0.0, 6.86], [2.38, 2.39, 6.86], [0.0, 2.39, 9.12], [2.39, 0.0, 9.11], [0.0, 0.0, 11.45], [2.39, 2.39, 11.45], [0.0, 2.39, 13.84], [2.39, 0.0, 13.84], [0.0, 14.34, 16.42], [2.36, 2.38, 15.96], [0.27, 2.67, 18.41], [2.63, 0.94, 18.99], [4.77, 4.78, 6.86], [2.38, 7.17, 6.86], [0.0, 7.17, 9.12], [2.39, 4.79, 9.11], [0.0, 4.78, 11.45], [2.39, 7.17, 11.45], [0.0, 7.17, 13.84], [2.39, 4.78, 13.84], [4.68, 4.78, 16.08], [2.36, 7.19, 15.96], [0.27, 6.9, 18.41], [2.6, 4.79, 18.92], [4.77, 9.56, 6.86], [2.38, 11.95, 6.86], [0.0, 11.96, 9.12], [2.39, 9.57, 9.11], [0.0, 9.56, 11.45], [2.39, 11.95, 11.45], [0.0, 11.95, 13.84], [2.39, 9.56, 13.84], [0.0, 9.57, 16.42], [2.41, 11.95, 16.04], [1.0, 11.96, 18.97], [2.63, 8.64, 18.99], [4.63, 1.2, 33.56], [2.17, 1.2, 33.4], [3.41, 2.99, 32.61], [1.04, 2.99, 32.27], [4.71, 1.2, 31.35], [2.38, 1.2, 31.08], [4.01, 2.99, 30.23], [1.73, 2.99, 29.93], [0.62, 1.2, 29.11], [3.01, 1.2, 28.69], [4.15, 2.99, 27.92], [1.63, 2.99, 27.62], [4.77, 1.2, 26.71], [2.26, 1.2, 26.41], [3.41, 3.0, 25.61], [1.03, 3.0, 25.18], [4.67, 1.21, 24.38], [2.39, 1.21, 24.09], [4.02, 3.0, 23.21], [1.74, 2.99, 22.84], [0.58, 1.19, 22.03], [2.99, 1.17, 21.68], [4.2, 2.98, 20.97], [1.69, 2.95, 20.52], [4.63, 4.78, 33.56], [2.17, 4.79, 33.4], [3.41, 6.58, 32.61], [1.04, 6.58, 32.27], [4.71, 4.79, 31.35], [2.38, 4.79, 31.08], [4.01, 6.58, 30.23], [1.73, 6.58, 29.93], [0.62, 4.79, 29.11], [3.01, 4.79, 28.69], [4.15, 6.58, 27.92], [1.63, 6.58, 27.62], [4.77, 4.79, 26.71], [2.26, 4.79, 26.41], [3.41, 6.58, 25.61], [1.03, 6.58, 25.18], [4.67, 4.79, 24.37], [2.38, 4.79, 24.07], [4.02, 6.57, 23.21], [1.74, 6.59, 22.84], [0.6, 4.79, 21.99], [2.99, 4.79, 21.62], [4.2, 6.6, 20.97], [1.69, 6.62, 20.52], [4.63, 8.37, 33.56], [2.17, 8.37, 33.4], [3.41, 10.16, 32.61], [1.04, 10.17, 32.27], [4.71, 8.37, 31.35], [2.38, 8.37, 31.08], [4.01, 10.17, 30.23], [1.73, 10.17, 29.93], [0.62, 8.37, 29.11], [3.01, 8.37, 28.69], [4.15, 10.16, 27.92], [1.63, 10.16, 27.62], [4.77, 8.37, 26.71], [2.26, 8.37, 26.41], [3.41, 10.17, 25.62], [1.02, 10.16, 25.19], [4.67, 8.37, 24.38], [2.39, 8.36, 24.09], [4.02, 10.16, 23.22], [1.72, 10.17, 22.91], [0.58, 8.39, 22.03], [2.99, 8.4, 21.68], [4.19, 10.2, 20.94], [1.66, 10.22, 20.63], [4.63, 11.96, 33.56], [2.17, 11.96, 33.4], [3.41, 13.75, 32.61], [1.04, 13.75, 32.27], [4.71, 11.96, 31.35], [2.38, 11.96, 31.08], [4.01, 13.75, 30.23], [1.73, 13.75, 29.93], [0.62, 11.96, 29.11], [3.01, 11.96, 28.69], [4.15, 13.75, 27.92], [1.63, 13.75, 27.62], [4.77, 11.96, 26.71], [2.26, 11.96, 26.41], [3.41, 13.75, 25.62], [1.02, 13.76, 25.19], [4.67, 11.96, 24.38], [2.39, 11.96, 24.1], [4.02, 13.76, 23.22], [1.72, 13.75, 22.91], [0.56, 11.96, 22.05], [2.97, 11.96, 21.7], [4.19, 13.72, 20.94], [1.66, 13.7, 20.63]], "largest_force_eV_per_A": 0.019}, "notes_on_the_results": {"warnings": ["Co₂Si relaxed to a volume 6% under that of the measured structure from which it started."]}, "run_times": ["structure search with the learned potential PET-MAD and D3 (132 atoms): 148 s on 16 vCPUs (Intel Xeon).", "r²SCAN+rVV10 relaxation of a slab in our DFT code, 5 runs (36 to 132 atoms): 72 to 759 s each on 16 vCPUs (AMD EPYC, Intel Xeon).", "r²SCAN+rVV10 single point of a slab in our DFT code, 5 runs (36 to 132 atoms): 63 to 843 s each on 16 vCPUs (Intel Xeon)."]}